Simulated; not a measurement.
{"formula": "CePdBi", "space_group": "F-43m", "property": "orbital make-up of the electronic states", "method": {"name": "r²SCAN+rVV10, with Löwdin's projections of the states", "program": "our DFT code", "known_error": "In our tests on 61 crystals, our DFT code and VASP agreed within 0.05 eV on a centre and 1 point on a share nine times in ten, but another choice of orbitals often changes a share by 10 to 60% of itself, and typically moves a centre by 0.1 eV, or by 0.3 for an early metal's d and 0.7 for a metal's p."}, "notes": ["Our DFT code projects the states on free atoms' orbitals, made orthogonal by Löwdin's method, and our own script averages over energy, so counts and shares are approximate.", "A shell's centre is the mean energy of the middle 80% of its filled states, over all its element's atoms, and its marks are the means around their 10% and 90% points. Its count includes its share of the bonds, so a formally empty shell has one too.", "Energies are from the valence-band top, and states are counted down to −12 eV, or −17 for Ce 5d, Bi 6s and Bi 6p. A shell may have gaps between its marks, so its centre is a mean and needn't be a level. Weight in a distant band can pull a mark far out, and the centre too.", "The shares of the highest filled and the lowest empty state are means over any states that are degenerate with them. Those within 0.3 eV can differ, since a flatter band nearby can outweigh that state.", "The rest of the states lies in shells that aren't named, such as most elements' outer s, or in no orbital, as between the atoms. Most metals' empty p shells aren't projected on, so their neighbours' counts and shares take in part of that weight.", "The d shell of Ce is wide enough to take in part of the neighbours' states, so its weight in the filled states can be too high.", "These states are calculated without spin–orbit coupling, which would split Bi 6p and Ce 4f, and could mix or swap the make-up of the band edges.", "The remaining notes are on the crystal's structure and ground state.", "r²SCAN leaves the 4f electron of trivalent Ce at the Fermi level, which can make an insulator a metal. A partly filled 4f shell has several states in r²SCAN, and a calculation can end in one that is up to 0.1 eV per atom above the lowest.", "The ground state's two gaps alone don't show whether spin–orbit coupling has inverted the bands.", "In our tests on intermetallic compounds and pnictides of trivalent Ce, HSE06 narrowed the gap in over a third, and widened it in most others. So the gap in r²SCAN+rVV10 can be too wide as well as too narrow.", "With spin–orbit coupling a gap in r²SCAN+rVV10 is usually too narrow, unless the bands are inverted, so it needn't be nearer the real one than the gap without.", "r²SCAN+rVV10 can choose the wrong magnetic order, or give one to a crystal that really has none."], "caution": "The crystal's structure or ground state is in some doubt; see the notes after the results.", "values": {"filled_shells": {"Ce 5d": {"electrons_per_atom": 2.1, "centre_eV": -2.39, "lower_mark_eV": null, "upper_mark_eV": -0.8}, "Ce 4f": {"electrons_per_atom": 1.2, "centre_eV": -0.2, "lower_mark_eV": -2.0, "upper_mark_eV": 0.0}, "Pd 4d": {"electrons_per_atom": 9.2, "centre_eV": -3.28, "lower_mark_eV": -4.1, "upper_mark_eV": -2.0}, "Bi 6s": {"electrons_per_atom": 1.6, "centre_eV": -10.96, "lower_mark_eV": -11.2, "upper_mark_eV": -8.4}, "Bi 6p": {"electrons_per_atom": 3.6, "centre_eV": -2.45, "lower_mark_eV": -4.2, "upper_mark_eV": -0.9}}, "shares_within_0.3_eV_of_the_valence_band_top_percent": {"Ce 4f": 92, "Ce 5d": 2, "Bi 6p": 2, "Pd 4d": 2, "the rest": 1}, "shares_within_0.3_eV_of_the_conduction_band_bottom_percent": {"Ce 5d": 39, "Ce 4f": 33, "Bi 6p": 11, "Pd 4d": 11, "the rest": 5}, "shares_of_the_highest_filled_state_percent": {"Ce 4f": 97, "Pd 4d": 2, "the rest": 1}, "shares_of_the_lowest_empty_state_percent": {"Ce 5d": 58, "Pd 4d": 20, "Bi 6p": 18, "the rest": 4}}, "structure": {"cell": {"a": 6.827}, "sites": [["Ce", "4a", 0, 0, 0], ["Pd", "4c", 0.25, 0.25, 0.25], ["Bi", "4b", 0.5, 0.5, 0.5]], "relaxed_in": "r²SCAN+rVV10", "starting_structure": "a calculated one from the Materials Project"}, "ground_state": {"method": "r²SCAN+rVV10", "program": "our DFT code", "energy_above_hull_meV_per_atom": 0, "magnetic_order": "antiferromagnetic", "kind_of_order_is_decided_in_this_method": false}, "notes_on_the_results": {"notes": ["Part of Ce 5d lies far down, among the s bands, which pull its lower mark down to −6.6 eV, so that isn't given as a value.", "The remaining notes are on the crystal's structure and ground state.", "The magnetic order is undecided, since the lowest states are too close to rank with confidence.", "The gap depends on the order: in r²SCAN+rVV10 and on the same k-points, another state, with a net moment of 1.0 μB per formula unit, has a gap that is 0.14 eV narrower."]}, "run_times": {"this_property": ["Our DFT code, r²SCAN+rVV10 single point with density of states (6 atoms, 7×7×7 k-mesh, 14×14×14 k-mesh for the density of states, spin-polarised): 42 s on 16 vCPUs (AMD EPYC)."]}}